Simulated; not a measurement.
{"formula": "Li2CdZrF8", "space_group": "I-4", "property": "lattice thermal conductivity", "of": {"temperature_K": 600}, "method": {"name": "the phonons' Boltzmann equation with three-phonon, four-phonon and isotope scattering, and wave-like tunnelling between branches, on forces from r²SCAN", "program": "The DFT code, phono3py 4.13 and FourPhonon 1.3, with our own scripts for the force constants", "known_error": "In our tests near 300 K, some in PBEsol, crystals that were too anharmonic for this method or had imaginary modes came out at 0.3 to 4 times the measured value."}, "notes": ["The crystal is taken as perfectly ordered, and any mixing of its elements on one kind of site, as in a solid solution, would usually lower the conductivity, and greatly if their masses differ widely.", "An element's sites are numbered in the order in which the structure lists them.", "Wavevectors q are in the reciprocal axes of the conventional cell.", "The remaining notes are on the crystal's structure and ground state.", "The gap of a halide in r²SCAN is typically 25 to 35% too narrow, by our tests."], "caution": "Some of these results are doubtful; see the notes after them.", "structure": {"cell": {"a": 5.084, "c": 10.509}, "sites": [["Li", "2a", 0, 0, 0], ["Li", "2c", 0, 0.5, 0.25], ["Cd", "2b", 0, 0, 0.5], ["Zr", "2d", 0, 0.5, 0.75], ["F", "8g", 0.1515, 0.287, 0.912], ["F", "8g", 0.1847, 0.7833, 0.3212]], "relaxed_in": "r²SCAN", "starting_structure": "a calculated one, made by putting other elements into a structure from the Materials Project or the Crystallography Open Database and relaxing it with the learned potential PET-OMat"}, "values": {"conductivity_W_per_m_K": null}, "ground_state": {"method": "r²SCAN", "program": "dft", "energy_above_hull_meV_per_atom": 0, "magnetic_order": "none"}, "notes_on_the_results": {"notes": ["The conductivity isn't settled, since at 600 K the calculated widths of its phonons are on average 8.4% of their frequencies, and we trust this perturbation theory only up to 8%. The fitted force constants give no imaginary phonon.", "The solution itself came to 1.84 W/(m K), as a mean over directions. That and the figures below may be far off, and count as no values. In our tests, crystals that were too anharmonic mostly came out at 0.4 to 0.9 times their measured conductivities, but CuI at 4 times. The force constants were fitted to the forces in 118 randomly displaced supercells, with Born charges found by perturbation theory with r²SCAN.", "By direction, the solution came to 1.79 W/(m K) in the plane of a and b, and 1.94 along c.", "The heat capacity is 3.48 MJ/(m³ K). In displacements as large as classical thermal motion's, the cubic forces are 27% of the harmonic ones. The strongest bonds set that figure, which says little of a loosely held atom. Over all the modes, most of which carry little heat, the phonons' widths are on average 8.4% of their frequencies. Four-phonon collisions make 18% of the scattering of those that carry the heat.", "Half of the heat is carried by phonons below 50 cm⁻¹, and nine tenths below 189, in a spectrum that reaches 606. Half is carried by free paths of over 9.7 nm, in modes that hold 0.55% of the heat capacity. Half is carried by phonons that are faster than 2.5 km/s, and half by those that live longer than 3.4 ps. These medians follow whichever modes still carry the heat, so more scattering can raise them.", "By frequency, in steps of 50 cm⁻¹ from zero, the shares of the heat are 50, 32, 5, 3, 1, 1, 2 and 2%, with 3% above 400. By branch, counted from the lowest at each wavevector, the first 6 carry 28, 28, 26, 2, 2 and 1%, and the other 30 together 13%.", "These are the 8 modes with the largest shares of the heat on this mesh of 810 wavevectors, each with its number of equivalent wavevectors, its frequency, speed and lifetime, and their joint share: branch 3 at q = (1/9, 0, 0), ×4, 38 cm⁻¹, 5.1 km/s, 7.3 ps, 5.2%; branch 3 at q = (1/9, 0, 1/5), ×8, 52 cm⁻¹, 5.1 km/s, 3.8 ps, 4.3%; branch 2 at q = (1/9, 0, 1/5), ×8, 28 cm⁻¹, 2.8 km/s, 12 ps, 4.3%; branch 1 at q = (1/9, 0, 0), ×4, 14 cm⁻¹, 2.7 km/s, 20 ps, 4.0%; branch 3 at q = (0, 0, 1/5), ×2, 37 cm⁻¹, 5.7 km/s, 9.6 ps, 3.5%; branch 2 at q = (1/9, 0, 0), ×4, 20 cm⁻¹, 2.7 km/s, 16 ps, 3.0%; branch 1 at q = (1/9, 0, 1/5), ×8, 22 cm⁻¹, 2.4 km/s, 10 ps, 2.7%; branch 3 at q = (1/9, 1/9, 1/5), ×8, 60 cm⁻¹, 4.4 km/s, 2.9 ps, 2.2%. The modes nearest Γ also stand for the longer waves that the mesh misses, so their shares, and those of the lowest frequencies, depend on the mesh. The four-phonon rates are sampled at random, so the lifetime and share of a mode that is scattered mostly that way can be far off.", "It would be 13% higher without four-phonon scattering, the same with one isotope of each element, and the same by relaxation times. Tunnelling between modes gives 42% of it, or 0.76 W/(m K), which is left out of the shares of the heat above. Our own correction for the longest sound waves, which phono3py's mesh samples poorly, gives 9% of the conductivity. In grains of 100 nm, whose walls scatter every phonon, it is 1.68 W/(m K), or 91% as much. That includes 0.76 W/(m K) of tunnelling, which was calculated again with the walls' scattering added to the modes' widths. Of the heat in those grains, tunnelling aside, half is carried below 54 cm⁻¹ and nine tenths below 258, and the lowest three branches carry 79%. With tunnelling, the conductivity within such a grain is 1.64 W/(m K) along a, 1.64 along b and 1.76 along c. Tunnelling isn't calculated again for the mean values without four-phonon scattering and with one isotope of each element, but is held at 0.76 W/(m K).", "By the fitted force constants, the lowest optical mode at Γ is 109 cm⁻¹, with 69% of its kinetic energy on F (47% on F1 and 23% on F2) and 27% on Cd; and the lowest mode of the waves that double the cell, at q = (1/2, 0, 1/2), is 53 cm⁻¹, moving the atoms mostly perpendicular to c, with 49% of its kinetic energy on F (28% on F1 and 20% on F2), 24% on Zr and 24% on Cd. A mode can be low because its atoms are heavy, so these shares needn't show which atom is held most loosely.", "At 600 K its phonons are strongly damped. Heat then also shifts their frequencies, which is left out, and can change the value by a third or more.", "A separate calculation of its harmonic spectrum, by frozen waves, found no imaginary mode at its own wavevectors."]}, "run_times": {"this_property": ["Drawing of randomly displaced supercells: 2 s on 4 vCPUs (Intel Xeon).", "r²SCAN single point, 24 runs (60 atoms): from 4 s to 25 s (both of those: 2×2×2 k-mesh) on 16 vCPUs, summing to 4.5 min.", "r²SCAN single point, 98 runs: from 9 s (36 atoms, 6 k-points) to 45 s (60 atoms, 6 k-points) on 4 vCPUs (Intel Xeon), summing to 37 min.", "r²SCAN DFPT permittivity and Born charges with their ground state (12 atoms, 75 k-points, further k-points of its own for the field's response): 5 s on 16 vCPUs (AMD EPYC).", "phono3py and FourPhonon, phonon Boltzmann transport with three-phonon scattering and randomly sampled four-phonon processes, after a fit of force constants to given forces (12 atoms, 810 three-phonon q-points): 3.7 min on 16 vCPUs (Intel Xeon).", "Together these used 4.7 vCPU-hours."]}}